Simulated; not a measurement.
{"formula": "NaPO3", "space_group": "P2_1/c", "property": "relaxed structure and formation energy", "method": {"name": "r²SCAN", "program": "dft", "known_error": "On oxides and halides in our tests, it missed measured formation enthalpies by 0.07 eV per atom and volumes by 1% on average. Its competing phases and elements may have used any of our builds. Put on one zero, their energies agreed within 0.13 meV per atom in nine of ten, but about one magnetic run in fifty ended in another state."}, "notes": ["A learned potential took the relaxation's first steps, and DFT finished it. No distortion of lower symmetry was looked for, except any that an order of spins or orbitals brings, so the crystal may be unstable against one.", "The hull is built from a list of measured and predicted phases of these elements, in the same method. Most of those were relaxed by a learned potential and then loosely by DFT, which in a few left the potential's cell as it was.", "A label such as Na1 counts that element's sites, in the structure's order.", "The formation energy is relative to bcc Na, black P (measured enthalpies usually start from red P or else from white P, which lies higher) and O₂ molecules.", "A real form can lie above another if it is made at high pressure or temperature. DFT can also misrank two forms, as r²SCAN puts rutile above anatase, and hcp Co above bcc.", "The gap in r²SCAN is typically 20 to 30% too narrow, by our tests."], "structure": {"cell": {"a": 6.947, "b": 6.165, "c": 13.726, "beta": 118.45}, "sites": [["Na", "4e", -0.0011, 0.1296, 0.1294], ["Na", "4e", 0.255, 0.1202, 0.493], ["P", "4e", 0.2227, 0.6364, 0.2152], ["P", "4e", 0.4275, 0.6259, 0.6093], ["O", "4e", 0.0731, 0.7071, 0.7279], ["O", "4e", 0.1259, 0.0171, 0.6198], ["O", "4e", 0.238, 0.0258, 0.0554], ["O", "4e", 0.3477, 0.5073, 0.3302], ["O", "4e", 0.4268, 0.7369, 0.7159], ["O", "4e", 0.4528, 0.7057, 0.039]], "relaxed_in": "r²SCAN", "before_relaxation": {"source": "a measured one from the Crystallography Open Database", "space_group": "P2_1/c", "cell": {"a": 6.99, "b": 6.2, "c": 13.778, "beta": 118.46}, "sites": [["Na", "4e", 0.001, 0.13, 0.13], ["Na", "4e", 0.258, 0.121, 0.494], ["P", "4e", 0.226, 0.638, 0.215], ["P", "4e", 0.429, 0.625, 0.611], ["O", "4e", 0.074, 0.715, 0.728], ["O", "4e", 0.121, 0.012, 0.62], ["O", "4e", 0.242, 0.022, 0.056], ["O", "4e", 0.348, 0.513, 0.327], ["O", "4e", 0.431, 0.731, 0.717], ["O", "4e", 0.455, 0.71, 0.042]]}}, "values": {"formation_energy_eV_per_atom": -2.397, "energy_above_hull_meV_per_atom": 10, "cohesive_energy_eV_per_atom": 4.99, "band_gap_eV": 5.91, "gap_is_direct": true, "least_direct_gap_eV": 5.91, "density_g_per_cm3": 2.62, "volume_Å3_per_atom": 12.92, "magnetic_order": "none", "dimensions_of_bonding": 3, "is_polar": false, "nearest_neighbours_Å": {"P–O": 1.48, "Na–O": 2.33}, "neighbours": {"Na1": "7 O (5 at 2.38 to 2.47 and 2 at 2.82 to 3.05 Å) [2 more O at 3.46 to 3.54 Å]", "Na2": "6 O (5 at 2.33 to 2.49 and 1 at 2.99 Å) [distorted NaO₆ trigonal prism; 4 more O at 3.52 to 3.60 Å]", "P1 and P2": "4 O at 1.48 to 1.62 Å", "O1 and O6": "1 P at 1.48 to 1.49 Å and 3 Na (2 at 2.33 to 2.46 and 1 at 2.99 to 3.05 Å)", "O2 and O3": "1 P at 1.49 Å and 3 Na at 2.37 to 2.49 Å", "O4": "2 P at 1.60 Å (135° apart) and 1 Na at 2.82 Å", "O5": "2 P at 1.62 Å (126° apart)"}, "shortest_distances_of_other_pairs_Å": {"Na–P": 3.17, "Na–Na": 3.5}, "lowest_mixture_of_other_formulas": [{"formula": "Na5P3O10", "space_group": "C2/c", "share_of_atoms": 0.72, "formation_energy_eV_per_atom": -2.42, "structure_is_from": "the Materials Project"}, {"formula": "P2O5", "space_group": "Pnma", "share_of_atoms": 0.28, "formation_energy_eV_per_atom": -2.118, "structure_is_from": "the Materials Project"}], "energy_above_that_mixture_meV_per_atom": -61}, "measured": ["Measured at an unlisted temperature: a = 6.990 Å, b = 6.200 Å, c = 13.778 Å and β = 118.46° (Jost, Acta Crystallographica 14, 844, 1961; COD 2310417). The relaxed volume is 1.5% smaller. In the measured cell, the relaxed fractional coordinates put every atom within 0.06 Å of its measured place.", "Measured: density 2.5 g/cm³ (Kurrol's salt, monoclinic, single crystal, pycnometry or flotation).", "Measured on (NaPO3)3 (Pnma): formation enthalpy -873 kcal/mol (298 K).", "Measured on NaPO3 (rhombic): formation enthalpy -1220 kJ/mol (298 K).", "Measured on NaPO3 (phase not stated): formation enthalpy -288.6 kcal/mol, or -2.503 eV/atom (298 K).", "Measured: volume 13.00 Å³/atom (diffraction).", "Measured: volume 13.12 Å³/atom (diffraction)."], "notes_on_the_results": {"notes": ["Through its 7 O, Na1 shares edges with 4 Na and 2 P, and corners with 4 Na and 4 P. Through its 6 O, Na2 shares edges with 5 Na and 1 P, and corners with 2 Na (Na–O–Na 108 to 127°) and 4 P. Through its 4 O, P1 shares edges with 2 Na, and corners with 3 Na and 2 P (P–O–P 126 to 135°). Through its 4 O, P2 shares an edge with 1 Na, and corners with 5 Na and 2 P (P–O–P 126 to 135°).", "The crystal lies 10 meV per atom above another structure of this formula, one from the Materials Project in space group P-1. That structure has a formation energy of −2.407 eV per atom and 12.6 Å³ per atom, and is listed with 30 atoms in its primitive cell. On its own mesh of k-points, that structure's gap is 6.0 eV in r²SCAN. The Materials Project or the COD lists a sample in that space group.", "No moments survive from a start with parallel spins.", "The band gap is direct, at Γ. The valence bands are as high at a point near k = (0.17, 0, −0.42), to within 0.01 eV. Here k is in the reciprocal axes of the conventional cell."]}, "run_times": {"relaxation_and_ground_state": ["The learned potential PET-MAD, first guess at the structure, which DFT may not use (40 atoms): 16 s on 4 vCPUs (AMD EPYC).", "r²SCAN single point, 2 runs (40 atoms): 26 s (18 k-points, spin-polarised) and 66 s (72 k-points) on 4 vCPUs (Intel Xeon).", "r²SCAN relaxation (40 atoms, 18 k-points, 5 steps): 30 s on 4 vCPUs (Intel Xeon 6975P-C).", "r²SCAN single point with band energies (40 atoms, 18 k-points, bands at 72 k-points): 19 s on 16 vCPUs (AMD EPYC).", "r²SCAN single point with band energies (40 atoms, 18 k-points, bands at 16 k-points): 16 s on 4 vCPUs (Intel Xeon 6975P-C).", "Together these used 15 vCPU-minutes."]}}